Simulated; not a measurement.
{"series": "ZrO2 with n Mg on cation sites and n W on cation sites, in a cell of 32 formula units, stress-free", "what_changes": "the number n", "about": "These values are gathered from the members' own records, and the series may have further members that aren't given here. A pair of members is compared in the methods that have both. The methods disagree on it if two put it in opposite orders, each by more than any stated margin, and it's otherwise too close to tell if one is within that margin. Signs are counted likewise. A percentage is null where the mean size is within the margin. Agreement between methods doesn't show that they're right.", "quantities": [{"quantity": "the monoclinic (P2₁/c) phase's energy over the polar phase's, in meV per formula unit", "methods_and_checks": ["DFT, from structures that the learned potential PET-MAD proposed. Each semilocal functional has its own relaxations, and any other method is a single point on those of r²SCAN+rVV10. The nearest checks against measurements follow, for r²SCAN+rVV10. The tetragonal phase's energy over the monoclinic's at 0 K, against the heats of that change in hot HfO2 and ZrO2: 28% too high on 2 values (mark 30%); the change is 98% off. This missed our marks. Whether the dopants with which one lab found a high remanent polarisation (Y, La, Sr, Ba, Nd, Sm and Er) favour polar over monoclinic HfO2, at 6.25%, more than those with a low one (Al, Ga, In, Mg, Co and Ni): 42 of 42 pairs go the right way. This met our marks. The order within either group wasn't tested. Which way HfO2's phases move with more Y, Sr, Ba, Mg or Ce, against experiment: 5 of 6 go the right way. This met our marks. The wrong one is Mg's."], "members": [{"member": "n = 0 (Zr32O64)", "r²SCAN+rVV10": -34.2, "r²SCAN": -50.4, "PBEsol": -52.7, "LDA": -39.5, "HSE06": -62.7, "RPA@r²SCAN": -39.3}, {"member": "n = 1 (Zr30MgWO64)", "r²SCAN+rVV10": -32.9, "r²SCAN": -48.2, "PBEsol": -50.5, "LDA": -38.0, "HSE06": -59.4}, {"member": "n = 2 (Zr28Mg2W2O64)", "r²SCAN+rVV10": -28.6, "r²SCAN": -43.5, "PBEsol": -46.2, "LDA": -34.0, "HSE06": -54.8}], "agreement": {"margin": 2.0, "all methods": {"on_each_member's_sign": {"agree": 3, "disagree": 0}, "on_each_pair's_order": {"agree": 2, "disagree": 0, "too_close_to_tell": 1}}, "r²SCAN against r²SCAN+rVV10": {"on_each_member's_sign": {"agree": 3, "disagree": 0}, "on_each_pair's_order": {"agree": 2, "disagree": 0, "too_close_to_tell": 1}, "mean_difference": -15.5, "mean_absolute_difference_as_percent_of_the_mean_size": 48.5, "mean_absolute_difference_in_changes_between_members_as_percent_of_their_mean_size": 23.2}, "PBEsol against r²SCAN+rVV10": {"on_each_member's_sign": {"agree": 3, "disagree": 0}, "on_each_pair's_order": {"agree": 2, "disagree": 0, "too_close_to_tell": 1}, "mean_difference": -17.9, "mean_absolute_difference_as_percent_of_the_mean_size": 56.1, "mean_absolute_difference_in_changes_between_members_as_percent_of_their_mean_size": 16.1}, "LDA against r²SCAN+rVV10": {"on_each_member's_sign": {"agree": 3, "disagree": 0}, "on_each_pair's_order": {"agree": 2, "disagree": 0, "too_close_to_tell": 1}, "mean_difference": -5.27, "mean_absolute_difference_as_percent_of_the_mean_size": 16.5, "mean_absolute_difference_in_changes_between_members_as_percent_of_their_mean_size": 5.4}, "HSE06 against r²SCAN+rVV10": {"on_each_member's_sign": {"agree": 3, "disagree": 0}, "on_each_pair's_order": {"agree": 2, "disagree": 0, "too_close_to_tell": 1}, "mean_difference": -27.1, "mean_absolute_difference_as_percent_of_the_mean_size": 84.8, "mean_absolute_difference_in_changes_between_members_as_percent_of_their_mean_size": 41.1}}}, {"quantity": "the tetragonal (P4₂/nmc) phase's energy over the polar phase's, in meV per formula unit", "methods_and_checks": ["DFT, from structures that the learned potential PET-MAD proposed. Each semilocal functional has its own relaxations, and any other method is a single point on those of r²SCAN+rVV10. The nearest checks against measurements follow, for r²SCAN+rVV10. The tetragonal phase's energy over the monoclinic's at 0 K, against the heats of that change in hot HfO2 and ZrO2: 28% too high on 2 values (mark 30%); the change is 98% off. This missed our marks. Whether the dopants with which one lab found a high remanent polarisation (Y, La, Sr, Ba, Nd, Sm and Er) favour polar over monoclinic HfO2, at 6.25%, more than those with a low one (Al, Ga, In, Mg, Co and Ni): 42 of 42 pairs go the right way. This met our marks. The order within either group wasn't tested. Which way HfO2's phases move with more Y, Sr, Ba, Mg or Ce, against experiment: 5 of 6 go the right way. This met our marks. The wrong one is Mg's."], "members": [{"member": "n = 0 (Zr32O64)", "r²SCAN+rVV10": 26.8, "r²SCAN": 30.4, "PBEsol": 26.0, "LDA": 10.1, "HSE06": 31.7, "RPA@r²SCAN": 24.3}, {"member": "n = 1 (Zr30MgWO64)", "r²SCAN+rVV10": 15.9, "r²SCAN": 16.1, "PBEsol": 17.3, "LDA": 5.9, "HSE06": 16.2}, {"member": "n = 2 (Zr28Mg2W2O64)", "note": "Its own record lists a doubt. The cell that is listed as tetragonal is so only on average. It has distorted with the cell's own period, and only 68% of the Hf and Zr that could have eight bonds keep them. An undistorted tetragonal phase would lie higher.", "r²SCAN+rVV10": 8.4, "r²SCAN": 4.9, "PBEsol": 10.8, "LDA": 9.7, "HSE06": 3.2}], "agreement": {"margin": 2.0, "all methods": {"on_each_member's_sign": {"agree": 3, "disagree": 0}, "on_each_pair's_order": {"agree": 1, "disagree": 1, "too_close_to_tell": 1}}, "r²SCAN against r²SCAN+rVV10": {"on_each_member's_sign": {"agree": 3, "disagree": 0}, "on_each_pair's_order": {"agree": 3, "disagree": 0}, "mean_difference": 0.1, "mean_absolute_difference_as_percent_of_the_mean_size": 14.3, "mean_absolute_difference_in_changes_between_members_as_percent_of_their_mean_size": 38.6}, "PBEsol against r²SCAN+rVV10": {"on_each_member's_sign": {"agree": 3, "disagree": 0}, "on_each_pair's_order": {"agree": 3, "disagree": 0}, "mean_difference": 1.0, "mean_absolute_difference_as_percent_of_the_mean_size": 9.0, "mean_absolute_difference_in_changes_between_members_as_percent_of_their_mean_size": 17.4}, "LDA against r²SCAN+rVV10": {"on_each_member's_sign": {"agree": 3, "disagree": 0}, "on_each_pair's_order": {"agree": 1, "disagree": 1, "too_close_to_tell": 1}, "mean_difference": -8.47, "mean_absolute_difference_as_percent_of_the_mean_size": 54.8, "mean_absolute_difference_in_changes_between_members_as_percent_of_their_mean_size": 97.8}, "HSE06 against r²SCAN+rVV10": {"on_each_member's_sign": {"agree": 3, "disagree": 0}, "on_each_pair's_order": {"agree": 3, "disagree": 0}, "mean_difference": 0.0, "mean_absolute_difference_as_percent_of_the_mean_size": 20.4, "mean_absolute_difference_in_changes_between_members_as_percent_of_their_mean_size": 54.9}}}, {"quantity": "the polar phase's gap, in eV", "methods_and_checks": ["DFT, from structures that the learned potential PET-MAD proposed. Each semilocal functional has its own relaxations, and any other method is a single point on those of r²SCAN+rVV10. The gap counts a defect's level. The nearest checks against measurements follow. The HSE06 gap, against a film of Hf0.5Zr0.5O2: 6% too high on 1 value (mark 10%). This met our marks."], "members": [{"member": "n = 0 (Zr32O64)", "r²SCAN+rVV10": 4.4, "r²SCAN": 4.4, "PBEsol": 3.87, "LDA": 3.9, "HSE06": 5.52, "G₀W₀@r²SCAN": 5.76}, {"member": "n = 1 (Zr30MgWO64)", "r²SCAN+rVV10": 2.85, "r²SCAN": 2.89, "PBEsol": 2.5, "LDA": 2.46, "HSE06": 3.88}, {"member": "n = 2 (Zr28Mg2W2O64)", "r²SCAN+rVV10": 2.98, "r²SCAN": 3.01, "PBEsol": 2.61, "LDA": 2.58, "HSE06": 4.03}], "agreement": {"margin": 0.03, "all methods": {"on_each_member's_sign": {"agree": 3, "disagree": 0}, "on_each_pair's_order": {"agree": 3, "disagree": 0}}, "r²SCAN against r²SCAN+rVV10": {"on_each_member's_sign": {"agree": 3, "disagree": 0}, "on_each_pair's_order": {"agree": 3, "disagree": 0}, "mean_difference": 0.0233, "mean_absolute_difference_as_percent_of_the_mean_size": 0.7, "mean_absolute_difference_in_changes_between_members_as_percent_of_their_mean_size": 2.6}, "PBEsol against r²SCAN+rVV10": {"on_each_member's_sign": {"agree": 3, "disagree": 0}, "on_each_pair's_order": {"agree": 3, "disagree": 0}, "mean_difference": -0.417, "mean_absolute_difference_as_percent_of_the_mean_size": 12.2, "mean_absolute_difference_in_changes_between_members_as_percent_of_their_mean_size": 11.6}, "LDA against r²SCAN+rVV10": {"on_each_member's_sign": {"agree": 3, "disagree": 0}, "on_each_pair's_order": {"agree": 3, "disagree": 0}, "mean_difference": -0.43, "mean_absolute_difference_as_percent_of_the_mean_size": 12.6, "mean_absolute_difference_in_changes_between_members_as_percent_of_their_mean_size": 7.1}, "HSE06 against r²SCAN+rVV10": {"on_each_member's_sign": {"agree": 3, "disagree": 0}, "on_each_pair's_order": {"agree": 3, "disagree": 0}, "mean_difference": 1.07, "mean_absolute_difference_as_percent_of_the_mean_size": 31.3, "mean_absolute_difference_in_changes_between_members_as_percent_of_their_mean_size": 5.8}}}, {"quantity": "the barrier to uniform reversal by the tetragonal structure, in meV per formula unit", "methods_and_checks": ["DFT, from structures that the learned potential PET-MAD proposed. Each semilocal functional has its own relaxations, and any other method is a single point on those of r²SCAN+rVV10. A barrier is its top over the starting state, so it leaves out the larger climb from any lower structure on the way. Barriers have no measured values. The nearest checks against measurements follow, for r²SCAN+rVV10. The steepest slope of a uniform reversal's energy against its polarisation, on the route where it's least, against the coercive fields along c of (111) HfO2 films with Ce, Y or Zr: 7.7 times as large on 5 values (mark 50%). This missed our marks. Films switch by nuclei and moving walls."], "members": [{"member": "n = 0 (Zr32O64)", "r²SCAN+rVV10": 42.2, "r²SCAN": 40.8, "PBEsol": 41.5, "LDA": 39.0, "HSE06": 41.1, "RPA@r²SCAN": 45.6}, {"member": "n = 1 (Zr30MgWO64)", "r²SCAN+rVV10": 36.0, "r²SCAN": 32.9, "PBEsol": 35.8, "LDA": 34.2, "HSE06": 33.9}, {"member": "n = 2 (Zr28Mg2W2O64)", "r²SCAN+rVV10": 31.1, "r²SCAN": 29.6, "PBEsol": 31.5, "LDA": 30.6, "HSE06": 28.0}], "agreement": {"margin": 2.0, "all methods": {"on_each_member's_sign": {"agree": 3, "disagree": 0}, "on_each_pair's_order": {"agree": 3, "disagree": 0}}, "r²SCAN against r²SCAN+rVV10": {"on_each_member's_sign": {"agree": 3, "disagree": 0}, "on_each_pair's_order": {"agree": 3, "disagree": 0}, "mean_difference": -2.0, "mean_absolute_difference_as_percent_of_the_mean_size": 5.5, "mean_absolute_difference_in_changes_between_members_as_percent_of_their_mean_size": 15.3}, "PBEsol against r²SCAN+rVV10": {"on_each_member's_sign": {"agree": 3, "disagree": 0}, "on_each_pair's_order": {"agree": 3, "disagree": 0}, "mean_difference": -0.167, "mean_absolute_difference_as_percent_of_the_mean_size": 1.2, "mean_absolute_difference_in_changes_between_members_as_percent_of_their_mean_size": 9.9}, "LDA against r²SCAN+rVV10": {"on_each_member's_sign": {"agree": 3, "disagree": 0}, "on_each_pair's_order": {"agree": 3, "disagree": 0}, "mean_difference": -1.83, "mean_absolute_difference_as_percent_of_the_mean_size": 5.0, "mean_absolute_difference_in_changes_between_members_as_percent_of_their_mean_size": 24.3}, "HSE06 against r²SCAN+rVV10": {"on_each_member's_sign": {"agree": 3, "disagree": 0}, "on_each_pair's_order": {"agree": 3, "disagree": 0}, "mean_difference": -2.1, "mean_absolute_difference_as_percent_of_the_mean_size": 5.8, "mean_absolute_difference_in_changes_between_members_as_percent_of_their_mean_size": 18.0}}}, {"quantity": "the barrier to uniform reversal across the cation planes, in meV per formula unit", "methods_and_checks": ["DFT, from structures that the learned potential PET-MAD proposed. Each semilocal functional has its own relaxations, and any other method is a single point on those of r²SCAN+rVV10. A barrier is its top over the starting state, so it leaves out the larger climb from any lower structure on the way. Barriers have no measured values. The nearest checks against measurements follow, for r²SCAN+rVV10. The steepest slope of a uniform reversal's energy against its polarisation, on the route where it's least, against the coercive fields along c of (111) HfO2 films with Ce, Y or Zr: 7.7 times as large on 5 values (mark 50%). This missed our marks. Films switch by nuclei and moving walls."], "members": [{"member": "n = 0 (Zr32O64)", "r²SCAN+rVV10": 129.1, "r²SCAN": 142.4, "PBEsol": 134.8, "LDA": 130.7, "HSE06": 163.8, "RPA@r²SCAN": 144.0}, {"member": "n = 1 (Zr30MgWO64)", "r²SCAN+rVV10": 128.3, "r²SCAN": 141.0, "PBEsol": 133.5, "LDA": 129.8, "HSE06": 161.3}, {"member": "n = 2 (Zr28Mg2W2O64)", "r²SCAN+rVV10": 116.2, "r²SCAN": 128.1, "PBEsol": 121.5, "LDA": 118.5, "HSE06": 147.6}], "agreement": {"margin": 2.0, "all methods": {"on_each_member's_sign": {"agree": 3, "disagree": 0}, "on_each_pair's_order": {"agree": 2, "disagree": 0, "too_close_to_tell": 1}}, "r²SCAN against r²SCAN+rVV10": {"on_each_member's_sign": {"agree": 3, "disagree": 0}, "on_each_pair's_order": {"agree": 2, "disagree": 0, "too_close_to_tell": 1}, "mean_difference": 12.6, "mean_absolute_difference_as_percent_of_the_mean_size": 10.1, "mean_absolute_difference_in_changes_between_members_as_percent_of_their_mean_size": 10.9}, "PBEsol against r²SCAN+rVV10": {"on_each_member's_sign": {"agree": 3, "disagree": 0}, "on_each_pair's_order": {"agree": 2, "disagree": 0, "too_close_to_tell": 1}, "mean_difference": 5.4, "mean_absolute_difference_as_percent_of_the_mean_size": 4.3, "mean_absolute_difference_in_changes_between_members_as_percent_of_their_mean_size": 3.9}, "LDA against r²SCAN+rVV10": {"on_each_member's_sign": {"agree": 3, "disagree": 0}, "on_each_pair's_order": {"agree": 2, "disagree": 0, "too_close_to_tell": 1}, "mean_difference": 1.8, "mean_absolute_difference_as_percent_of_the_mean_size": 1.4, "mean_absolute_difference_in_changes_between_members_as_percent_of_their_mean_size": 6.2}, "HSE06 against r²SCAN+rVV10": {"on_each_member's_sign": {"agree": 3, "disagree": 0}, "on_each_pair's_order": {"agree": 2, "disagree": 0, "too_close_to_tell": 1}, "mean_difference": 33.0, "mean_absolute_difference_as_percent_of_the_mean_size": 26.5, "mean_absolute_difference_in_changes_between_members_as_percent_of_their_mean_size": 25.6}}}, {"quantity": "the barrier on the lowest free path found, in meV per formula unit", "methods_and_checks": ["DFT, from structures that the learned potential PET-MAD proposed. Each semilocal functional has its own relaxations, and any other method is a single point on those of r²SCAN+rVV10. A barrier is its top over the starting state, so it leaves out the larger climb from any lower structure on the way. On a free path the rows of atoms needn't reverse in step, so its barrier depends on the cell's size. The main method is r²SCAN+rVV10. The other methods have only the saddle that is highest in the main one. Barriers have no measured values. The nearest checks against measurements follow, for r²SCAN+rVV10. The steepest slope of a uniform reversal's energy against its polarisation, on the route where it's least, against the coercive fields along c of (111) HfO2 films with Ce, Y or Zr: 7.7 times as large on 5 values (mark 50%). This missed our marks. Films switch by nuclei and moving walls."], "members": [{"member": "n = 0 (Zr32O64)", "note": "Its rows are in step at its top.", "r²SCAN+rVV10": 42.2, "r²SCAN": 40.8, "PBEsol": 41.6, "LDA": 38.3, "HSE06": 40.9}, {"member": "n = 1 (Zr30MgWO64)", "r²SCAN+rVV10": 22.2, "r²SCAN": 19.6, "PBEsol": 23.4, "LDA": 22.0, "HSE06": 17.8}, {"member": "n = 2 (Zr28Mg2W2O64)", "note": "Its own record lists a doubt. On the free path HSE06 has only a point at the r²SCAN+rVV10 top, and is much lower there. Its own top may lie elsewhere on that path and be higher.", "r²SCAN+rVV10": 19.7, "r²SCAN": 11.9, "PBEsol": 21.9, "LDA": 22.6, "HSE06": 8.5}], "agreement": {"margin": 2.0, "all methods": {"on_each_member's_sign": {"agree": 3, "disagree": 0}, "on_each_pair's_order": {"agree": 2, "disagree": 0, "too_close_to_tell": 1}}, "r²SCAN against r²SCAN+rVV10": {"on_each_member's_sign": {"agree": 3, "disagree": 0}, "on_each_pair's_order": {"agree": 3, "disagree": 0}, "mean_difference": -3.93, "mean_absolute_difference_as_percent_of_the_mean_size": 14.0, "mean_absolute_difference_in_changes_between_members_as_percent_of_their_mean_size": 28.4}, "PBEsol against r²SCAN+rVV10": {"on_each_member's_sign": {"agree": 3, "disagree": 0}, "on_each_pair's_order": {"agree": 2, "disagree": 0, "too_close_to_tell": 1}, "mean_difference": 0.933, "mean_absolute_difference_as_percent_of_the_mean_size": 4.8, "mean_absolute_difference_in_changes_between_members_as_percent_of_their_mean_size": 12.4}, "LDA against r²SCAN+rVV10": {"on_each_member's_sign": {"agree": 3, "disagree": 0}, "on_each_pair's_order": {"agree": 2, "disagree": 0, "too_close_to_tell": 1}, "mean_difference": -0.4, "mean_absolute_difference_as_percent_of_the_mean_size": 8.3, "mean_absolute_difference_in_changes_between_members_as_percent_of_their_mean_size": 30.2}, "HSE06 against r²SCAN+rVV10": {"on_each_member's_sign": {"agree": 3, "disagree": 0}, "on_each_pair's_order": {"agree": 3, "disagree": 0}, "mean_difference": -5.63, "mean_absolute_difference_as_percent_of_the_mean_size": 20.1, "mean_absolute_difference_in_changes_between_members_as_percent_of_their_mean_size": 44.0}}}, {"quantity": "the polarisation that reverses by the tetragonal structure, in μC/cm²", "methods_and_checks": ["DFT, from structures that the learned potential PET-MAD proposed. Each semilocal functional has its own relaxations, and any other method is a single point on those of r²SCAN+rVV10. The nearest checks against measurements follow, for r²SCAN+rVV10. The polarisation by the tetragonal route, against spontaneous ones inferred from Y-doped HfO2 films: 12% off on 3 values (mark 20%). This met our marks. That polarisation, against √3 times the remanent one of (111) HfO2 films with Ce, Y or Zr: 2.1 times as large on 5 values (mark 20%); the changes are 46% off; 2 of 2 go the right way. This missed our marks. A remanent value counts only the part of a film that is polar and switches."], "members": [{"member": "n = 0 (Zr32O64)", "r²SCAN+rVV10": 53.7, "r²SCAN": 51.7, "PBEsol": 54.5, "LDA": 56.4}, {"member": "n = 1 (Zr30MgWO64)", "r²SCAN+rVV10": 52.9, "r²SCAN": 50.2, "PBEsol": 53.6, "LDA": 55.9}, {"member": "n = 2 (Zr28Mg2W2O64)", "r²SCAN+rVV10": 52.7, "r²SCAN": 49.8, "PBEsol": 53.4, "LDA": 55.9}], "agreement": {"margin": 0.3, "all methods": {"on_each_member's_sign": {"agree": 3, "disagree": 0}, "on_each_pair's_order": {"agree": 2, "disagree": 0, "too_close_to_tell": 1}}, "r²SCAN against r²SCAN+rVV10": {"on_each_member's_sign": {"agree": 3, "disagree": 0}, "on_each_pair's_order": {"agree": 2, "disagree": 0, "too_close_to_tell": 1}, "mean_difference": -2.53, "mean_absolute_difference_as_percent_of_the_mean_size": 4.8, "mean_absolute_difference_in_changes_between_members_as_percent_of_their_mean_size": 90.0}, "PBEsol against r²SCAN+rVV10": {"on_each_member's_sign": {"agree": 3, "disagree": 0}, "on_each_pair's_order": {"agree": 2, "disagree": 0, "too_close_to_tell": 1}, "mean_difference": 0.733, "mean_absolute_difference_as_percent_of_the_mean_size": 1.4, "mean_absolute_difference_in_changes_between_members_as_percent_of_their_mean_size": 10.0}, "LDA against r²SCAN+rVV10": {"on_each_member's_sign": {"agree": 3, "disagree": 0}, "on_each_pair's_order": {"agree": 2, "disagree": 0, "too_close_to_tell": 1}, "mean_difference": 2.97, "mean_absolute_difference_as_percent_of_the_mean_size": 5.6, "mean_absolute_difference_in_changes_between_members_as_percent_of_their_mean_size": 50.0}}}, {"quantity": "the polarisation that reverses across the cation planes, in μC/cm²", "methods_and_checks": ["DFT, from structures that the learned potential PET-MAD proposed. Each semilocal functional has its own relaxations, and any other method is a single point on those of r²SCAN+rVV10. The nearest checks against measurements follow, for r²SCAN+rVV10. The polarisation by the tetragonal route, against spontaneous ones inferred from Y-doped HfO2 films: 12% off on 3 values (mark 20%). This met our marks. That polarisation, against √3 times the remanent one of (111) HfO2 films with Ce, Y or Zr: 2.1 times as large on 5 values (mark 20%); the changes are 46% off; 2 of 2 go the right way. This missed our marks. A remanent value counts only the part of a film that is polar and switches."], "members": [{"member": "n = 0 (Zr32O64)", "r²SCAN+rVV10": 66.5, "r²SCAN": 67.8, "PBEsol": 66.2, "LDA": 66.1}, {"member": "n = 1 (Zr30MgWO64)", "r²SCAN+rVV10": 67.9, "r²SCAN": 69.9, "PBEsol": 67.7, "LDA": 67.2}, {"member": "n = 2 (Zr28Mg2W2O64)", "r²SCAN+rVV10": 68.5, "r²SCAN": 70.7, "PBEsol": 68.3, "LDA": 67.8}], "agreement": {"margin": 0.3, "all methods": {"on_each_member's_sign": {"agree": 3, "disagree": 0}, "on_each_pair's_order": {"agree": 3, "disagree": 0}}, "r²SCAN against r²SCAN+rVV10": {"on_each_member's_sign": {"agree": 3, "disagree": 0}, "on_each_pair's_order": {"agree": 3, "disagree": 0}, "mean_difference": 1.83, "mean_absolute_difference_as_percent_of_the_mean_size": 2.7, "mean_absolute_difference_in_changes_between_members_as_percent_of_their_mean_size": 45.0}, "PBEsol against r²SCAN+rVV10": {"on_each_member's_sign": {"agree": 3, "disagree": 0}, "on_each_pair's_order": {"agree": 3, "disagree": 0}, "mean_difference": -0.233, "mean_absolute_difference_as_percent_of_the_mean_size": 0.3, "mean_absolute_difference_in_changes_between_members_as_percent_of_their_mean_size": 5.0}, "LDA against r²SCAN+rVV10": {"on_each_member's_sign": {"agree": 3, "disagree": 0}, "on_each_pair's_order": {"agree": 3, "disagree": 0}, "mean_difference": -0.6, "mean_absolute_difference_as_percent_of_the_mean_size": 0.9, "mean_absolute_difference_in_changes_between_members_as_percent_of_their_mean_size": 15.0}}}]}